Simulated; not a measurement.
{"formula": "MgFe6Al6", "space_group": "Immm", "property": "altermagnetism and spin splitting", "method": {"name": "r²SCAN", "program": "dft", "known_error": "Its classing of a given order agreed with a second analysis for all 137 antiferromagnets in our tests, so it is as sure as the calculated order and structure."}, "notes": ["The remaining notes are on the crystal's structure and ground state.", "r²SCAN puts the magnetic metals Cr, Fe and Co too low in energy beside many of their compounds, so one that has been made can seem unstable, most of all where that element is among its competing phases.", "r²SCAN can give a metal moments that are too large, or that the real one lacks, and can choose the wrong order."], "structure": {"cell": {"a": 4.953, "b": 8.467, "c": 8.572}, "sites": [["Mg", "2a", 0, 0, 0], ["Fe", "4h", 0, 0.2586, 0.5], ["Fe", "8k", 0.25, 0.25, 0.25], ["Al", "4g", 0, 0.3287, 0], ["Al", "4i", 0, 0, 0.343], ["Al", "4j", 0.5, 0, 0.1844]], "relaxed_in": "r²SCAN", "starting_structure": "a calculated one from the Alexandria database"}, "values": {"is_altermagnet": false, "largest_spin_moment_within_a_sphere_μB": 2.33, "best_other_order_less_best_altermagnet_meV_per_magnetic_atom": -109}, "ground_state": {"method": "r²SCAN", "program": "dft", "energy_above_hull_meV_per_atom": 15, "magnetic_order": "antiferromagnetic"}, "notes_on_the_results": {"notes": ["In the calculated order, spins are parallel out to 2.48 Å, and opposed in all of the Fe1–Fe1 pairs at 4.09 Å and in all of the Fe2–Fe2 pairs at 4.23 Å. An element's sites are numbered as they come in the structure. The real crystal's pattern can be another.", "It isn't an altermagnet, since a translation takes one spin's atoms to the other's, which makes the two spins' bands the same at every k-point. Of the orders that were searched, the best altermagnet lies 109 meV per Fe higher. That compares the best order of each sort on the structure and k-points of the search's rougher runs, and so leaves out what each gains by relaxing."]}}